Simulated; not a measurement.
{"formula": "MgCdSe2", "space_group": "P-4m2", "property": "point defect", "of": {"defect": "Li on Mg's site"}, "method": {"name": "DD-RSH-CAM supercell at one k-point, with the atoms held where r²SCAN+rVV10 left them after a search in PBEsol, and corrected for its size", "program": "VASP 6.6.1, with our DFT code for the band gap and the permittivities, and pydefect 0.10.1 for the correction", "known_error": "Four deep acceptors' levels were 0.4 to 1.2 eV deeper than measured."}, "notes": ["Charges from +1 to −1 were calculated, in a supercell of 48 atoms whose images lie 11.3 Å apart. There, at one k-point, VASP relaxed eight defect structures with PBEsol, and then, with r²SCAN+rVV10, the best at each charge that the defect held. A relaxation stops, often at its first step in the second functional, once it is predicted to gain under 4 meV more in the first or 8 meV in the second, and that gain is counted. One that runs out of steps may have up to 50 meV left. The size correction (after Kumagai and Oba) uses a static permittivity of 7.9 to 8.1 by axis.", "VASP then ran DD-RSH-CAM on four of the defect's structures and on the perfect cell, with the atoms held. Those are the states that were stable in r²SCAN or might become so, and the hybrid hasn't tested any other charge. The valence-band top is the perfect cell's highest level, moved by r²SCAN's step from its k-point to the true top, and the gap of 3.2 eV is DD-RSH-CAM's by our DFT code. DD-RSH-CAM's share of exact exchange falls from 100% at short range to 19% at long range, which is the inverse of the crystal's electronic permittivity, and is half way between at 0.4 Å.", "This Li has no valence electron left to give once the defect's charge is −1, so at +1 the further holes are on the host's atoms, some of which may have formed a new bond. Only the nearest neighbours are listed, so longer bonds may be left out.", "The remaining notes are on the crystal's structure and ground state.", "The gap in r²SCAN+rVV10 is typically 20 to 30% too narrow, by our tests."], "caution": "Some of these results are doubtful; see the notes after them.", "structure": {"cell": {"a": 4.259, "c": 5.991}, "sites": [["Mg", "1a", 0, 0, 0], ["Cd", "1c", 0.5, 0.5, 0.5], ["Se", "2g", 0, 0.5, 0.2388]], "relaxed_in": "r²SCAN+rVV10", "starting_structure": "a calculated one, made by putting other elements into a structure from the Materials Project or the Crystallography Open Database and relaxing it with the learned potential PET-OMat"}, "values": {"host_band_gap_eV": 3.2, "stable_charges": [1, -1], "further_charges_may_be_stable": true, "transition_levels": [{"charges": "+1/-1", "above_valence_band_eV": 0.82, "below_conduction_band_eV": 2.38}]}, "ground_state": {"method": "r²SCAN+rVV10", "program": "our DFT code", "energy_above_hull_meV_per_atom": 14, "magnetic_order": "none"}, "notes_on_the_results": {"notes": ["As the Fermi level rises through the gap, the defect's charge goes from +1 to −1. (+1/−1) lies 0.82 eV above the valence-band top and 2.38 eV below the conduction-band bottom. It takes more than one electron at once (negative U), and there the charge 0 lies 0.19 eV higher.", "Counting from the valence-band top, the study from r²SCAN+rVV10's energies, in HSE06's gap of 2.5 eV, has (0/−1) at 0.62 eV. That puts (0/−1) 1.87 eV below HSE06's conduction-band bottom.", "At a charge of −1, it has 4 Se at 2.51 Å, where Mg had 4 Se at 2.57 Å. At a charge of +1, it has 4 Se at 2.38 to 2.53 Å, where Mg had 4 Se at 2.57 Å, and lies 0.5 Å off the site, and 2 Se atoms have moved 0.9 Å off their sites.", "The study in r²SCAN traps a hole 0.62 eV from the valence-band top, at a charge of 0. Methods can differ by half an eV or more on such a carrier, even on one structure.", "No starting structure put a second hole into the first one's distortion, so a state with two may lie lower than any here, which would deepen its level or add one."]}, "run_times": {"this_property": ["Our DFT code, r²SCAN DFPT permittivity and Born charges with their ground state (4 atoms, 150 k-points, 600-point k-mesh for the field's response in a reduced basis): 76 s on 4 vCPUs (AMD EPYC).", "Our DFT code, RPA@r²SCAN dielectric matrix at one q-point with its ground state (4 atoms, 4 k-points, 975 empty bands, 150 eV screening cutoff): 10 s on 16 vCPUs (Intel Xeon).", "Our DFT code, DD-RSH-CAM single point (4 atoms, 108 k-points): 15 s on 16 vCPUs (AMD EPYC).", "Our DFT code, r²SCAN single point, 2 runs (4 atoms): 3 s (96 k-points) and 7 s (360 k-points) on 4 vCPUs (Intel Xeon).", "Our DFT code, r²SCAN single point with band energies, 3 runs (4 atoms): from 4 s (96 k-points, bands at 3 k-points) to 7 s (96 k-points, bands at 78 k-points) on 4 vCPUs (Intel Xeon), summing to 16 s.", "Our DFT code, HSE06 single point (4 atoms, 108 k-points): 14 s on 16 vCPUs (Intel Xeon).", "Our DFT code, r²SCAN DFPT Γ-point phonons, permittivity and Born charges with their ground state (4 atoms, 150 k-points, 600-point k-mesh for the field's response in a reduced basis): 3.1 min on 4 vCPUs (Intel Xeon).", "pydefect, finite-size charge corrections, 13 runs: 2 to 8 s each on 4 vCPUs, summing to 35 s.", "Its runs, timed or not, include those on the perfect crystal, and the semilocal search for the defect's structures."]}}